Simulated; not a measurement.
{"formula": "C12H16F6O6", "space_group": "P2_12_12", "property": "refractive index and optical absorption", "method": {"name": "r²SCAN+rVV10 by independent particles, moved to HSE06's gap, without excitons, local fields, phonons or spin–orbit coupling", "program": "dft", "known_error": "In our tests on three crystals of molecules or rare-gas atoms the refractive index was 6 to 9% too high, partly because their relaxed cells are denser than the measured ones."}, "notes": ["The onsets rest on HSE06's gap, which is too narrow in such crystals, and leave out excitons, which lower a real edge and so take back much of that error, or reverse it. In our two tests, that gap lay 0.3 and 0.4 eV above the measured edge of absorption.", "Coordinates of k are in the reciprocal axes of the conventional cell.", "The remaining notes are on the crystal's structure and ground state.", "In a crystal of molecules, the gap in r²SCAN+rVV10 was typically 35 to 45% narrower than by G₀W₀ in our tests."], "values": {"refractive_index_at_long_wavelengths": 1.5, "electronic_permittivity": 2.25, "refractive_index_at_589_nm": 1.51, "refractive_index_at_589_nm_by_polarisation": {"along a": 1.52, "along b": 1.48, "along c": 1.52}, "birefringence_at_long_wavelengths": 0.039, "birefringence_at_589_nm": 0.04, "abbe_number": 76, "onset_of_direct_absorption_at_1_per_μm_eV": 7.13, "onset_above_band_gap_eV": 0.05, "onset_of_direct_absorption_at_10_per_μm_eV": 7.36, "direct_absorption_at_589_nm_per_μm": 0, "efficiency_of_an_ideal_solar_cell_0.5_μm_thick_by_direct_absorption_percent": 0.0}, "structure": {"cell": {"a": 4.938, "b": 19.305, "c": 7.799}, "sites": [["C", "4c", 0.0183, 0.1006, 0.409], ["C", "4c", 0.0315, 0.3987, 0.1001], ["C", "4c", 0.0555, 0.3218, 0.1465], ["C", "4c", 0.107, 0.9716, 0.4092], ["C", "4c", 0.1872, 0.8416, 0.4074], ["C", "4c", 0.2561, 0.813, 0.7], ["H", "4c", 0.0928, 0.7907, 0.4009], ["H", "4c", 0.0117, 0.2618, 0.9488], ["H", "4c", 0.1474, 0.6956, 0.1832], ["H", "4c", 0.154, 0.107, 0.5186], ["H", "4c", 0.143, 0.1073, 0.2943], ["H", "4c", 0.2379, 0.9774, 0.2964], ["H", "4c", 0.2377, 0.9777, 0.5217], ["H", "4c", 0.1671, 0.3469, 0.6963], ["O", "4c", 0.0454, 0.781, 0.7088], ["O", "4c", 0.1455, 0.3433, 0.4378], ["O", "4c", 0.1607, 0.2851, 0.0077], ["F", "4c", 0.1107, 0.5661, 0.2173], ["F", "4c", 0.0957, 0.5937, 0.9488], ["F", "4c", 0.2237, 0.9287, 0.9151]], "relaxed_in": "r²SCAN+rVV10", "starting_structure": "a measured one from the Crystallography Open Database"}, "ground_state": {"method": "r²SCAN+rVV10", "program": "dft", "energy_above_hull_meV_per_atom": 242, "magnetic_order": "none"}, "notes_on_the_results": {"notes": ["Every transition is moved up by 1.36 eV, which makes the least direct gap 7.12 eV, as in HSE06. The band gap in HSE06 is 7.07 eV, and without phonons nothing is absorbed between the two.", "The transition across r²SCAN+rVV10's least direct gap, at a point near k = (0.43, 0, 0), is weak: its Kane energy 2|p|²/m is 0.07 eV, as a mean over polarisations (0.04 along a, 0.13 along b and 0.03 along c). Several states lie at each end, and the Kane energy is summed over those at one end. The first transition at that point whose mean Kane energy is 1 eV or more lies 0.73 eV higher.", "The polarisations' onsets lie close together: their spread, from where one reaches 1 per μm to where all do, is 0.02 eV.", "Up to 14 eV, the mean ε₂, smoothed by 0.1 eV, has peaks of 0.70 at 7.6 eV, 0.75 at 8.4 eV and 0.60 at 9.1 eV.", "The remaining notes are on the crystal's structure and ground state.", "Its volume ends 6% smaller than in the measured structure from which it began. The calculation leaves out thermal and zero-point expansion."]}, "run_times": {"this_property": ["HSE06 single point with band energies (80 atoms, 8 k-points, bands at 7 k-points): 32 s on 32 vCPUs (AMD EPYC).", "r²SCAN+rVV10 single point with independent-particle optics (80 atoms, 24 k-points, 12-point k-mesh for the optics, 338 bands, k·p interpolation between the k-points): 39 s on 16 vCPUs (AMD EPYC).", "r²SCAN+rVV10 single point with independent-particle optics (80 atoms, 24 k-points, 1 k-point for the optics, 136 empty bands): 54 s on 16 vCPUs (Intel Xeon).", "Together these used 42 vCPU-minutes."]}}